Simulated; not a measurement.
{"formula": "K2BiHCl6", "space_group": "P1", "property": "spin–orbit splittings at the band edges", "method": {"name": "r²SCAN with spin–orbit coupling", "program": "dft", "known_error": "In our tests on 11 semiconductors with no atom heavier than tellurium, r²SCAN's split-off energies were typically 5% under the measured ones (in Carrier and Wei, arXiv:cond-mat/0403409), while its gaps are usually too narrow, and its spin splittings have had only one test against measurement (Sakano et al., arXiv:1205.3005)."}, "notes": ["The bands, and so the gap, were made self-consistent with spin–orbit coupling, with no atom moved.", "Coordinates of k are in the reciprocal axes of the conventional cell.", "The remaining notes are on the crystal's structure and ground state.", "Without spin–orbit coupling, the gap in r²SCAN+rVV10 of a compound of Pb, Bi or Po can be far wider than the real one, as it is in PbTe and Bi₂Te₃.", "With spin–orbit coupling a gap in r²SCAN+rVV10 is usually too narrow, so it needn't be nearer the real one than the gap without."], "caution": "The crystal's structure or ground state is in some doubt; see the notes after the results.", "values": {"r²SCAN_gap_without_the_coupling_eV": 4.27, "r²SCAN_gap_with_the_coupling_eV": 3.32, "valence_top_at": "zone-boundary point k = (0, 0, 0.5)", "conduction_bottom_at": "near k = (0.33, 0, −0.33)", "valence_spin_splitting_meV": 0, "valence_spin_splitting_coefficient_α_eV_Å": 0.09, "conduction_spin_splitting_meV": 220, "conduction_spin_splitting_coefficient_α_eV_Å": 0.75}, "structure": {"cell": {"a": 5.97, "b": 7.681, "c": 7.612, "alpha": 108.35, "beta": 111.81, "gamma": 104.07}, "sites": [["K", "1a", 0, 0, 0], ["K", "1a", 0.1588, 0.6741, 0.4501], ["Bi", "1a", 0.5774, 0.3595, 0.7739], ["H", "1a", 0.7734, 0.1449, 0.4164], ["Cl", "1a", 0.0199, 0.2482, 0.4234], ["Cl", "1a", 0.0543, 0.4033, 0.9564], ["Cl", "1a", 0.4488, 0.0602, 0.8855], ["Cl", "1a", 0.4941, 0.0322, 0.4079], ["Cl", "1a", 0.6856, 0.5912, 0.5868], ["Cl", "1a", 0.6987, 0.6839, 0.102]], "relaxed_in": "r²SCAN+rVV10", "starting_structure": "a calculated one from the Alexandria database"}, "ground_state": {"method": "r²SCAN+rVV10", "program": "dft", "energy_above_hull_meV_per_atom": 47, "magnetic_order": "none"}, "notes_on_the_results": {"notes": ["Without the coupling, neither edge is a threefold level that lies clear of the other bands, so no split-off energy is given.", "Spins at the valence edge: the band's two branches lie within 1 meV of each other. Near the zone-boundary point k = (0, 0, 0.5) they part by 2αk, with a linear coefficient α of 0.09 eV Å roughly along [1 1 3] and next to nothing across it. The spins keep mostly to one axis, along [0 3 −1]. Their component along it makes up 92% of their squared length, with each direction of k weighted by its splitting squared. Rashba's pattern makes up 44% of the spins' squared length, with the same weights.", "Spins at the conduction edge: the band's two branches lie 218 meV apart. The edge lies 0.192 Å⁻¹ from the zone-boundary point k = (0.5, 0, −0.5), where time reversal makes them meet, and 75 meV lower than the band there. Near that point they part by 2αk, with a linear coefficient α of 0.75 eV Å roughly along [3 −1 −1], 0.18 roughly along [1 1 1], and next to nothing at right angles to both. The spins keep mostly to one axis, roughly along [1 3 0]. Their component along it makes up 97% of their squared length, with each direction of k weighted by its splitting squared. Rashba's pattern makes up 48% of the spins' squared length, with the same weights.", "The remaining notes are on the crystal's structure and ground state.", "The crystal's relaxation moved far from the starting structure."]}, "run_times": {"this_property": ["r²SCAN single point (10 atoms, 36 k-points): 13 s on 4 vCPUs (Intel Xeon).", "r²SCAN single point (10 atoms, 175 k-points): 14 s on 16 vCPUs (Intel Xeon).", "r²SCAN single point with band energies (10 atoms, 36 k-points, bands at 156 k-points): 17 s on 16 vCPUs (Intel Xeon).", "r²SCAN single point with band energies, 2 runs (10 atoms, 36 k-points): 12 s (bands at 45 k-points) and 24 s (bands at 30 k-points) on 4 vCPUs.", "r²SCAN+SOC single point with band energies (10 atoms, 36 k-points, with a search for the band edges over many further k-points): 46 s on 16 vCPUs (Intel Xeon).", "Together these used 24 vCPU-minutes."]}}